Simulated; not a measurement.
{"formula": "Sr2Fe(BO3)2", "space_group": "C2/m", "property": "effective masses", "method": {"name": "r²SCAN+U without spin–orbit coupling or phonons, as the bare bands' conductivity masses, averaged over each edge's carriers at 300 K", "program": "The DFT code and BoltzTraP2 26.3.1"}, "notes": ["A carrier's mass is the harmonic mean over directions.", "The distance to the next band is the least at one k-point, among the states within 0.1 eV of the edge.", "The masses are averaged over magnetic domains.", "The moments are held in their order, which a real crystal may have lost at 300 K. Another order, even of nearly the same energy, can halve or double a heavy mass.", "These masses can depend strongly on the U, and with the same U two codes differed by a quarter in one of our tests. Real carriers in such a crystal may hop as small polarons, which are left out.", "The remaining notes are on the crystal's structure and ground state.", "In our tests on oxides, the gap in r²SCAN with a U missed measured ones by 0.5 eV on average, and was about as often too wide as too narrow.", "r²SCAN+U can choose the wrong magnetic order, or give one to a crystal that really has none."], "caution": "Some of these results are doubtful; see the notes after them.", "values": {"electron_mass_mₑ": 2.5, "electron_masses_by_direction_mₑ": {"at 7° from the normal to the ab plane": 1.9, "at 7° from a": 2.3, "along b": 4.2}, "electron_density_of_states_mass_mₑ": 2.0, "effective_density_of_conduction_states_at_300_K_per_cm3": 7.3e+19, "distance_to_the_next_conduction_band_of_its_spin_eV": 0.17, "hole_mass_mₑ": 11, "hole_masses_by_direction_mₑ": {"at 11° from a": 5.4, "along b": 18, "at 11° from the normal to the ab plane": 34}, "hole_density_of_states_mass_mₑ": 11, "effective_density_of_valence_states_at_300_K_per_cm3": 8.6e+20, "distance_to_the_next_valence_band_of_its_spin_eV": 1.15}, "structure": {"cell": {"a": 9.216, "b": 5.114, "c": 6.188, "beta": 118.74}, "sites": [["Sr", "4i", 0.2085, 0, 0.69], ["Fe", "2a", 0, 0, 0], ["B", "4i", 0.4449, 0, 0.2406], ["O", "4i", 0.2786, 0, 0.161], ["O", "8j", 0.0319, 0.2678, 0.2785]], "relaxed_in": "r²SCAN+U (U = 2.5 eV on Fe)", "starting_structure": "a calculated one from the Alexandria database"}, "ground_state": {"method": "r²SCAN+U", "program": "dft", "energy_above_hull_meV_per_atom": 0, "magnetic_order": "antiferromagnetic"}, "notes_on_the_results": {"notes": ["The magnetic cell is twice as large as the crystal's primitive cell. That folds the bands, so the next band can be the same one, brought from another wavevector.", "The remaining notes are on the crystal's structure and ground state.", "The lowest calculated mixture of competing phases rests on the fitted energy of Fe, with which that metal's compounds are usually off by 0.1 eV for each of its atoms, and seldom by over 0.3. Alloys and other metal-rich compounds of Fe are left out in r²SCAN+U, and one of them might lower the mixture."], "on_the_method": {"known_error": "We have no test on magnets or on bands as narrow as its holes', whose masses depend strongly on the functional and the U, and whose real carriers often hop as small polarons."}}, "run_times": {"this_property": ["r²SCAN+U single point with band energies, 5 runs (22 atoms, 150 k-points, spin-polarised): from 35 s (bands at 43 k-points) to 92 s (bands at 320 k-points) on 16 vCPUs (AMD EPYC), summing to 5.3 min.", "BoltzTraP2, band interpolation and Boltzmann transport (22 atoms, 6 bands, 401 irreducible k-points): 11 s on 4 vCPUs (AMD EPYC).", "Together these used 86 vCPU-minutes."]}}